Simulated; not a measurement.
{"formula": "Ni(O2)2F2", "space_group": "Pca2_1", "property": "dielectric response", "method": {"name": "r²SCAN+rVV10 finite displacements for the vibrations and the Born charges, by forces and Berry phases, and HSE06 perturbation theory for the electronic permittivity, at 0 K, in its magnetic order", "program": "dft", "known_error": "In our tests of this method on magnetic insulators in which HSE06 gave a value, most of them with a U, the electronic permittivity was typically 5% from the measured one (12 crystals, whose mean errors reached 10%), and the static one typically 7% (15, many measured at room temperature, whose mean errors reached 21%), but no tested crystal was made of layers or chains."}, "notes": ["Perturbation theory here doesn't take r²SCAN with spin, so the electronic permittivity is HSE06's, on the same structure.", "The indices and the reflectance, at normal incidence, hold well below the gap and above the vibrations, and the polarisability is by Clausius and Mossotti's relation. A single permittivity is a mean over directions, and the single index and the reflectance follow from the mean electronic permittivity. The principal indices are listed lowest first, and the birefringence is their spread.", "Tensors have x along a and y in the plane of a and b, and a Born tensor is that of the atom at its site's listed position, with a row for each direction of the field. An element's sites are numbered in the structure's order.", "The listed frequencies are harmonic, at Γ and transverse, with each degenerate set given once. Stability away from Γ wasn't calculated.", "The static permittivity is for a cell that keeps its shape, so it leaves out any part from a piezoelectric strain.", "The remaining notes are on the crystal's structure and ground state.", "Without a U, the gap in r²SCAN+rVV10 of a compound with moments on an open d shell can be several times too narrow.", "r²SCAN+rVV10 can choose the wrong magnetic order, or give one to a crystal that really has none."], "caution": "The crystal's structure or ground state is in some doubt; see the notes after the results.", "structure": {"cell": {"a": 14.265, "b": 4.8, "c": 5.22}, "sites": [["Ni", "4a", 0.205, 0.3173, 0], ["O", "4a", 0.0512, 0.4846, 0.3078], ["O", "4a", 0.1098, 0.5766, 0.1616], ["O", "4a", 0.095, 1.0738, 0.8875], ["O", "4a", 0.081, 1.0071, 0.6669], ["F", "4a", 0.207, 0.0994, 0.3037], ["F", "4a", 0.1981, 0.5219, 0.6872]], "relaxed_in": "r²SCAN+rVV10", "starting_structure": "a calculated one from the Alexandria database"}, "values": {"static_permittivity": 3.38, "electronic_permittivity": 2.46, "ionic_permittivity": 0.92, "refractive_index": 1.57, "principal_refractive_indices": [1.459, 1.601, 1.642], "birefringence": 0.183, "reflectance_below_the_gap": 0.049, "electronic_polarisability_Å3_per_formula_unit": 6.99, "static_permittivity_tensor": [[3.35, 0, 0], [0, 2.79, 0], [0, 0, 3.99]], "electronic_permittivity_tensor": [[2.56, 0, 0], [0, 2.13, 0], [0, 0, 2.7]], "born_charges_e": [{"site": "Ni", "mean": 1.65, "tensor": [[1.34, -0.06, 0.05], [0.03, 1.14, -0.01], [0.18, -0.28, 2.48]]}, {"site": "O1", "mean": -0.25, "tensor": [[-0.62, -0.39, 0.58], [0.42, 0.25, -0.39], [0.53, 0.31, -0.37]]}, {"site": "O2", "mean": 0.46, "tensor": [[0.88, 0.21, -0.7], [-0.5, -0.03, 0.46], [-0.61, -0.17, 0.55]]}, {"site": "O3", "mean": 0.33, "tensor": [[0.22, 0.37, 0.93], [0.19, 0.2, 0.59], [0.14, 0.17, 0.56]]}, {"site": "O4", "mean": -0.14, "tensor": [[-0.06, -0.24, -0.88], [-0.15, -0.03, -0.54], [-0.15, -0.07, -0.33]]}, {"site": "F1", "mean": -1.04, "tensor": [[-0.88, -0.04, -0.91], [-0.26, -0.76, -0.09], [-0.38, 0.05, -1.48]]}, {"site": "F2", "mean": -1.02, "tensor": [[-0.88, 0.06, 0.85], [0.31, -0.76, -0.02], [0.36, 0.01, -1.4]]}], "infrared_active_frequencies_cm-1": [29, 30, 31, 67, 68, 68, 80, 91, 105, 108, 109, 114, 119, 127, 130, 138, 139, 141, 142, 147, 151, 166, 170, 172, 175, 177, 180, 193, 198, 198, 213, 213, 218, 219, 226, 269, 325, 328, 335, 347, 348, 349, 369, 369, 391, 410, 411, 411, 457, 457, 460, 495, 495, 515, 1490, 1491, 1494, 1519, 1528, 1528], "permittivity_that_each_adds": [0.01, 0.0, 0.01, 0.07, 0.01, 0.0, 0.01, 0.01, 0.0, 0.0, 0.02, 0.0, 0.02, 0.0, 0.0, 0.0, 0.0, 0.0, 0.0, 0.0, 0.0, 0.0, 0.0, 0.02, 0.0, 0.05, 0.0, 0.03, 0.0, 0.0, 0.0, 0.0, 0.0, 0.01, 0.01, 0.0, 0.0, 0.02, 0.0, 0.0, 0.01, 0.0, 0.03, 0.0, 0.01, 0.03, 0.04, 0.12, 0.01, 0.0, 0.14, 0.15, 0.02, 0.0, 0.01, 0.01, 0.01, 0.01, 0.0, 0.0], "other_optical_frequencies_cm-1": [44, 50, 79, 81, 106, 124, 143, 156, 169, 183, 197, 226, 270, 332, 348, 392, 414, 490, 515, 1491, 1528], "highest_polar_longitudinal_frequency_cm-1": 1532}, "ground_state": {"method": "r²SCAN+rVV10", "program": "dft", "energy_above_hull_meV_per_atom": 130, "magnetic_order": "antiferromagnetic"}, "notes_on_the_results": {"notes": ["Of the 0.92 that the ions add to the mean permittivity, 0.15 comes from the vibration at 495 cm⁻¹ (kinetic energy 56% F and 41% Ni), 0.14 from that at 460 cm⁻¹ (76% F and 23% Ni) and 0.12 from that at 411 cm⁻¹ (69% F and 25% Ni). The polar vibrations' mean frequency, weighted by what each adds and taken over inverse squares, is 167 cm⁻¹. That leaves out those under 67 cm⁻¹, which together add only 0.02.", "The lowest optical vibration's kinetic energy is 46% Ni, 30% F and 24% O, and the highest one's 100% O.", "For comparison, the crystal was relaxed again and calculated wholly in PBEsol, with a U of 6.2 eV on Ni, without dispersion forces. Its volume there is 28.1% larger. Its gap on the k-mesh is then 1.66 eV. That gives a mean electronic permittivity of 2.27 and no firm static one, with the lowest vibration at 6i cm⁻¹. That relaxation, and any run in PBEsol with phonons or Berry phases, count in this record's times, but not in its values.", "The remaining notes are on the crystal's structure and ground state.", "The crystal's relaxation moved far from the starting structure."]}, "run_times": {"this_property": ["r²SCAN+rVV10 finite-difference Γ-point phonons with their ground state (56 atoms, 30 k-points, spin-polarised): 80 min on 16 vCPUs (Intel Xeon).", "r²SCAN+rVV10 single point with Berry-phase polarisation, 43 runs (56 atoms, 36 k-points, spin-polarised): 44 s to 4.2 min each on 16 vCPUs, summing to 73 min.", "HSE06 single point (56 atoms, 6 k-points, spin-polarised): 3.6 min on 16 vCPUs (Intel Xeon).", "HSE06 DFPT permittivity and Born charges with their ground state (56 atoms, 6 k-points, further k-points of its own for the field's response, spin-polarised): 10 min on 32 vCPUs (AMD EPYC).", "PBEsol+U single point (56 atoms, 16 k-points, spin-polarised): 19 s on 16 vCPUs (AMD EPYC).", "PBEsol+U relaxation, 3 runs (56 atoms, spin-polarised): from 25 s (12 k-points, 2 steps) to 89 s (16 k-points, 15 steps) on 16 vCPUs (AMD EPYC), summing to 2.7 min.", "PBEsol+U single point with band energies, 2 runs (56 atoms, 48 k-points, spin-polarised): 54 s (bands at 4 k-points) and 96 s (bands at 39 k-points) on 16 vCPUs (AMD EPYC).", "PBEsol+U DFPT Γ-point phonons, permittivity and Born charges with their ground state (56 atoms, 16 k-points, further k-points of its own for the field's response, spin-polarised): 16 min on 16 vCPUs (Intel Xeon).", "Together these used 53 vCPU-hours."]}}